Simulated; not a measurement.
{"formula": "FeRu4Ga3", "space_group": "P4/mmm", "property": "electric field gradients and quadrupole couplings", "method": {"name": "r²SCAN", "program": "dft", "known_error": "In our tests on 74 crystals, none a known magnet or with a U, 83 quadrupole couplings lay typically 10% from the measured ones, but small ones can be far off, and in four salts with nearly degenerate d orbitals Fe's Mössbauer splittings were mostly 1.6 to 3 times too large."}, "notes": ["The gradients are for atoms at rest. Vzz is the tensor's principal value of largest size. A coupling is the size of eQVzz/h, for the isotope's tabulated quadrupole moment Q (Stone, IAEA, INDC(NDS)-0833, 2021). A site's number counts its element's sites in the structure's order.", "The gradients are those of the magnetic state, whose order, uneven filling of the orbitals or slight distortion can give a site a gradient or an asymmetry that the structure's symmetry forbids. Where it makes a site's atoms differ, the largest is given. An NQR line leaves out the hyperfine field of that order, which would split it.", "The remaining notes are on the crystal's structure and ground state.", "r²SCAN puts the magnetic metals Cr, Fe and Co too low in energy beside many of their compounds, so one that has been made can seem unstable, most of all where that element is among its competing phases.", "r²SCAN can give a metal moments that are too large, or that the real one lacks, and can choose the wrong order."], "caution": "Some of these results are doubtful; see the notes after them.", "values": {"sites": {"Fe": {"Vzz_1e21_V_per_m2": 1.18, "asymmetry": 0.54}, "Ru1": {"Vzz_1e21_V_per_m2": -2.31, "asymmetry": 0.45, "isotope": "101Ru", "quadrupole_coupling_size_MHz": 25.7, "highest_NQR_line_MHz": 7.43}, "Ru2": {"Vzz_1e21_V_per_m2": null}, "Ga1": {"Vzz_1e21_V_per_m2": -0.06, "asymmetry": 0.62, "Vzz_axis": "along c", "isotope": "69Ga", "quadrupole_coupling_size_MHz": 0.231, "highest_NQR_line_MHz": 0.123}, "Ga2": {"Vzz_1e21_V_per_m2": -0.95, "asymmetry": 0.02, "Vzz_axis": "along c", "isotope": "69Ga", "quadrupole_coupling_size_MHz": 3.93, "highest_NQR_line_MHz": 1.96}}}, "structure": {"cell": {"a": 2.988, "c": 11.952}, "sites": [["Fe", "1a", 0, 0, 0], ["Ru", "2h", 0.5, 0.5, 0.122], ["Ru", "2h", 0.5, 0.5, 0.3739], ["Ga", "1b", 0, 0, 0.5], ["Ga", "2g", 0, 0, 0.2495]], "relaxed_in": "r²SCAN", "starting_structure": "a calculated one from the Alexandria database"}, "ground_state": {"method": "r²SCAN", "program": "dft", "energy_above_hull_meV_per_atom": 27, "magnetic_order": "antiferromagnetic"}, "notes_on_the_results": {"notes": ["In 10²¹ V/m², Vzz comes out as +0.25 (asymmetry 0.11) at Ru2. That isn't given as a value, since it changes much with the k-points.", "At Ga1, a coarser mesh of k-points changes the gradient by 57%.", "By Löwdin's projections, Ga1's p orbital along the axis of Vzz holds 0.72 electrons, and the two across it 0.72 each on average; Ga2's p orbital along the axis of Vzz holds 0.79 electrons, and the two across it 0.73 each on average. These counts move charge from anions to cations, so they compare only between sites with like neighbours, and to about 0.03 electron. In our tests an imbalance of under 0.2 electron followed the gradient poorly.", "At Fe and Ru1, a coarser mesh of k-points may change the gradient by up to a quarter, or by 0.04 × 10²¹ V/m² where it is small.", "The remaining notes are on the crystal's structure and ground state.", "The crystal lies 27 meV per atom above another structure of this formula, one built by analogy with a form of MnRu₄Ga₃, in space group I4/mmm."]}, "run_times": {"this_property": ["r²SCAN single point with electric field gradients, 2 runs (32 atoms, spin-polarised): 1.7 min (120 k-points) and 2.4 min (216 k-points) on 16 vCPUs (Intel Xeon).", "r²SCAN single point (32 atoms, 216 k-points, spin-polarised): 3.5 min on 16 vCPUs (Intel Xeon).", "Together these used 2.0 vCPU-hours."]}}